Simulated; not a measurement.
{"film": "amorphous InGaZnO₄ of low density (5.53 g/cm³)", "defect": "one added H", "series": "Added H atoms in amorphous InGaZnO₄ of low density (5.53 g/cm³), from site to site", "method": "Plane-wave PAW DFT in our DFT code, at the one k-point (¼, ¼, ¼) and at the film's own fixed lattice. r²SCAN found the structures, with the middle of a smooth cutoff at 330 eV in the searches and then at 540 eV. HSE06, DD-PBE0 and HISS are single points at those structures, at 510 eV. DD-PBE0 has 1/ε∞ = 0.292 of exact exchange, by the film's calculated ε∞, and HISS is a double range-separated hybrid. An even number of electrons was relaxed without spin, and then tested for a lower magnetic state in r²SCAN, but in the hybrids only at saddles with a narrow gap. \"HSE06, relaxed\" is no single point, but has each structure converged again in HSE06. At each charge DFT relaxed starting structures about the site, and for a full shell that stayed there a learned potential proposed more. The lowest form at the site was taken, which needn't be the lowest in the cell. Where hops were searched, it then settled, step by step, into any lower minimum that it reaches with its electrons kept, either over less than 0.2 eV or, if that minimum is no hop away, by a way no higher than its lowest hop. Values are for the settled form unless they say otherwise. H was searched throughout one sphere, of radius 3.5 Å about an O, so its forms lie at different places. At +1 it's a hydroxyl. At −1 it was searched as H⁻ on metal, and separately as a hydroxyl beside two electrons that metals trap within 4.2 Å of the H, and a level takes the lower of those in each method unless it says otherwise. That second search mostly began by drawing two metals together as the O between them made way. It had no learned potential, hops or settling, so how fast its form arises is unknown, and charge 0 wasn't started from it. A formation energy has the Fermi level at the conduction edge, counts O from ½O₂ and H from ½H₂ at rest, and has Kumagai and Oba's correction for a charge's images. A level (q/q′) is the Fermi level at which those charges tie. Levels are counted from the same method's conduction edge in the perfect cell, with its atoms at rest, so a negative one is in the gap and a positive one in the band. That edge is at Γ, from a 2×2×2 mesh. Electrons that spread over more than a quarter of the atoms are the band's, and give no value. Atoms' shares and charges, lengths and harmonic wavenumbers are r²SCAN's. A free energy adds the ideal gas and three modes for each atom that comes or goes, and no other change in the film's vibrations or edges. To see whether the glass itself had relaxed, each full shell's form was undone, with any missing O put back in the best of up to 25 holes. A form one hop away wasn't, and may include such a gain. It's the end of one of the lowest few hops, and others may end lower. In, Ga and Zn count as bonded to O within 2.65, 2.35 and 2.5 Å, and to H within 2.45, 2.2 and 2.25. A bond to O is broken or made if it passes that by 0.15 Å on both sides. Coordinates are in Å from the O, the vacant site, the H or the middle of two H.", "film's_making": "The film is modelled by 8 cubic, periodic and stoichiometric cells of 168 atoms, with no surface and no hydrogen of their own. A learned potential cooled each from a melt, at 10 K/ps from 1,900 to 700 K, in a swollen box that it then released, which left it less dense, with wider voids. r²SCAN relaxed the cells to zero pressure, though a cube keeps a shear stress of about 1 GPa, and aged them: it put a vacancy (neutral, and +2) or a proton at each O, or a hydride beside each metal atom, relaxed, undid that and relaxed again, and kept any form that was over 0.04 eV lower with no O–O or metal–metal bond. A wider search can still find lower ones. A sputtered or ALD film isn't made so, and its structure may differ.", "known_errors": "At 34 sites r²SCAN's search was repeated with twice the effort and another seed. Of their 60 forms, 49 kept their energy within 0.05 eV. Seven came out lower, by up to 0.4 eV (about 30% of r²SCAN's gap), and four higher, by up to 0.75. Forms in five compositions were relaxed again in cells eight times as large, in r²SCAN at the lower cutoff and with no new search. Some bare vacancies then gave their electrons to the band, and fell by 0.4 to 1.5 eV (30% of r²SCAN's gap or more), so the small cell can hold forms that a film wouldn't. They were all three neutral ones whose filled level lay within 0.3 eV of the conduction edge, three of 13 from there to 0.7, and seven of nine at +1 within 0.6, but none of 13 deeper forms. With electrons kept at the defect, 39 levels moved by 0.05 eV (root mean square; 4% of that gap), and 81 formation energies by 0.06, but 20 others, in which more than five atoms move over 0.5 Å, by 0.18 (15%). At the same structures, 16 r²SCAN levels differed in VASP by 0.04 eV, and 40 formation energies by 0.07 (root mean squares; 3 and 5% of the gap). From each method's conduction edge, 29 levels lay on average 0.57 eV higher in r²SCAN than in the RPA with G₀W₀'s edge, and 0.40 higher in HSE06 (19 and 14% of G₀W₀'s gap). DD-PBE0's and HISS's differed from the RPA's by 2 and 5% of it (root mean squares), though their gaps are 17% wider. Those tests were made before the hydroxyl was searched at −1. With about twice the starts its energy stayed within 0.05 eV at 17 of 24 sites, fell at six, by up to 0.3 eV (about 25% of r²SCAN's gap), and rose at one, by 0.4. A site then also starts from the whole cell's other minima, which lowered about one in eight, by a median of 0.3 eV and up to 1.2. Others may be missed by as much. In cells eight times as large, 20 forms with two electrons trapped beside one H were relaxed again too. Five of the nine whose filled level lay over r²SCAN's conduction edge or within 0.3 eV of it gave them to the band, but none of 11 deeper ones. With their electrons kept, their levels moved by 0.05 eV (root mean square; 3% of r²SCAN's gap). With the hydroxyl, 13 r²SCAN levels differed in VASP by 0.02 eV (2% of the gap), and 11 lay on average 0.57 eV over the RPA's, HSE06's 0.36 over, DD-PBE0's 0.04 under and HISS's 0.06 over (19, 12, 1 and 2% of G₀W₀'s gap). The correction for images puts its whole charge at the H, which by a model of two point charges lowers its level by about 0.02 eV.", "lab_check": "We found no measured thermodynamic level or formation energy of this defect in an amorphous film, so those and their trends with composition are unchecked. r²SCAN and HSE06 make H a shallow donor in crystalline ZnO, In₂O₃ and β-Ga₂O₃, as H or muonium is observed to be, while DD-PBE0 and HISS put its (+1/−1) level 0.3 eV under β-Ga₂O₃'s conduction edge. In dense amorphous InGaZnO₄ each method makes the lowest H⁺ stabler than the lowest H⁻ up to the conduction edge, in all eight cells, and in HSE06 no neutral atom was stable at any of 58 sites, as measured carriers and muons imply. A hydroxyl beside two trapped electrons, which was searched after that check, is stabler than the cell's lowest H⁺ at the edge in one of them in DD-PBE0 and HISS, and in none in r²SCAN or HSE06. With no bar set, H⁻'s filled level there (at the 50 or so sites where it stood out from the valence band) was on average 27% shallower in HSE06 than a measured state that grows with H but may be OH's, and 3 to 6% deeper in HISS and DD-PBE0. Five of hydrogen's harmonic wavenumbers in crystalline ZnO and In₂O₃ were 5.3% from measured ones in r²SCAN (root mean square, with the stretches' anharmonicity taken out), which just misses our bar of 5%. HSE06's gap of amorphous InGaZnO₄ is 21% under measured ones, and DD-PBE0's and HISS's are 8 to 9% over.", "cell": {"atoms": "In24 Ga24 Zn24 O96", "side_Å": 13.13, "film's_density_g/cm³": 5.53}, "site": "cell 3, site 116, an O that was chosen at random, apart from its cell's others", "cell's_gap_eV": {"r²SCAN": 1.5, "HSE06": 2.61, "DD-PBE0": 3.72, "HISS": 3.56, "HSE06, relaxed": 2.78}, "calculated_static_permittivity_in_the_correction": 11.0, "charges": [{"charge": "+1", "starting_structures": "52, of which 12 went to another place or bonding", "hydrogen_is": "a hydroxyl", "hydrogen": [{"nearest_O_Å": 0.968, "next_O_Å": 2.38, "between_those_O_Å": 2.74, "nearest_O's_metals": "Ga at 1.95 Å (4 O), Zn at 2.07 Å (5 O), Zn at 2.36 Å (5 O)", "Bader_charge_e": 0.59}], "from_the_chosen_site_Å": 0.85, "film's_change": {"furthest_move": "Zn by 0.86 Å", "move_over_0.5_Å": "2 Zn and 2 O", "bonds_broken": "1 Zn–O", "bonds_made": "4 Zn–O"}, "atoms_within_3.5_Å_xyz": "H 0.00 0.00 0.00; O 0.90 -0.33 0.13; Ga 1.09 -0.03 2.05; O -0.65 0.51 2.23; Zn 2.32 0.84 -0.82; Zn 1.39 -2.38 -0.93; O 1.72 2.55 -0.21; O 2.97 -1.18 -1.19", "H's_wavenumbers_cm⁻¹": [3732, 873, 702], "formation_energy_eV": {"r²SCAN": -1.01, "HSE06": -0.81, "DD-PBE0": -0.37, "HISS": -0.46, "HSE06, relaxed": -0.76}, "of_which_the_images'_correction_in_r²SCAN_eV": 0.11, "to_add_for_a_free_energy_eV": {"for its H, against 0.05 bar of H₂": {"100 °C": 0.44}}}, {"charge": "0", "searched_without": "any start from the hydroxyl beside trapped electrons, which with one electron may be a form too, and the lowest", "starting_structures": "2, of which 1 gave electrons to the conduction band", "hydrogen_is": "H on metal", "hydrogen": [{"nearest_O_Å": 2.485, "its_metals": "Zn at 1.75 Å (3 O), Zn at 1.82 Å (3 O)", "Bader_charge_e": -0.25}], "from_the_chosen_site_Å": 2.22, "film's_change": {"furthest_move": "Zn by 1.61 Å", "move_over_0.5_Å": "3 Zn and 2 O", "bonds_broken": "3 Zn–O", "bonds_made": "3 Zn–O"}, "formation_energy_eV": {"r²SCAN": 1.87, "HSE06": 2.31, "DD-PBE0": 2.44, "HISS": 2.69}}, {"charge": "−1", "searched_as": "H⁻ on metal", "starting_structures": "45, of which 6 went to another place or bonding", "hydrogen_is": "H on metal", "hydrogen": [{"nearest_O_Å": 2.725, "its_metals": "Zn at 1.65 Å (3 O), Zn at 1.72 Å (3 O)", "Bader_charge_e": -0.43}], "from_the_chosen_site_Å": 2.3, "film's_change": {"furthest_move": "Zn by 1.57 Å", "move_over_0.5_Å": "4 Zn and 1 O", "bonds_broken": "3 Zn–O", "bonds_made": "3 Zn–O"}, "atoms_within_3.5_Å_xyz": "H 0.00 0.00 0.00; Zn -0.66 1.28 -0.81; Zn 1.70 -0.08 0.24; O 1.70 -1.63 1.37; O -0.02 0.85 -2.64; O 0.14 2.96 -0.25; O 2.33 1.44 1.18; O -2.64 1.70 -0.75; O 2.93 0.01 -1.35; Ga 1.13 2.82 1.26; O -2.63 0.64 2.12; Zn 1.77 0.43 -2.93", "H's_wavenumbers_cm⁻¹": [1541, 1007, 504], "highest_filled_Kohn–Sham_level_with_over_8%_on_H,_where_near_or_over_the_valence_edge_eV": {"r²SCAN": -1.05, "HSE06": -2.1, "DD-PBE0": -3.18, "HISS": -2.94, "HSE06, relaxed": -2.06}, "formation_energy_eV": {"r²SCAN": 0.74, "HSE06": 0.65, "DD-PBE0": 0.25, "HISS": 0.49, "HSE06, relaxed": 0.64}, "of_which_the_images'_correction_in_r²SCAN_eV": 0.13, "to_add_for_a_free_energy_eV": {"for its H, against 0.05 bar of H₂": {"100 °C": 0.3}}}, {"charge": "−1", "searched_as": "a hydroxyl beside two trapped electrons", "starting_structures": "88, of which 13 went to another place or bonding, 33 gave electrons to the conduction band and 4 trapped their charge elsewhere in the film", "hydrogen_is": "a hydroxyl", "hydrogen": [{"nearest_O_Å": 0.966, "next_O_Å": 2.43, "between_those_O_Å": 2.83, "nearest_O's_metals": "Zn at 1.96 Å (4 O), Zn at 2.10 Å (4 O), Zn at 2.20 Å (5 O)", "Bader_charge_e": 0.58}], "trapped_electrons": {"of_the_highest_filled_level": "In with 3 O has 26% (and gains 0.83 e), Zn with 4 O has 16% (and gains 0.24 e)", "closest_of_those_metals": "In–Zn at 2.61 Å, against 2.96 in the perfect film"}, "from_the_chosen_site_Å": 3.06, "film's_change": {"furthest_move": "O by 2.21 Å", "move_over_0.5_Å": "4 O and 1 Ga", "bonds_broken": "2 In–O and 1 Ga–O", "bonds_made": "2 Ga–O and 3 Zn–O"}, "atoms_within_3.5_Å_xyz": "H 0.00 0.00 0.00; O 0.44 -0.79 0.33; O -2.16 -0.01 1.12; Zn -1.00 -1.52 1.68; Zn 0.69 -2.24 -0.97; Zn 2.62 -0.58 0.55; O -0.09 0.51 -2.95; O 2.57 1.20 1.32; O 2.48 -1.31 -1.44; Zn -1.58 -1.02 -2.54", "H's_wavenumbers_cm⁻¹": [3746, 737, 681], "trapped_electrons'_Kohn–Sham_level_eV": {"r²SCAN": -0.23, "HSE06": -0.81, "DD-PBE0": -1.76, "HISS": -1.27, "HSE06, relaxed": -0.9}, "formation_energy_eV": {"r²SCAN": 0.51, "HSE06": 0.38, "DD-PBE0": -0.01, "HISS": 0.39, "HSE06, relaxed": 0.36}, "of_which_the_images'_correction_in_r²SCAN_eV": 0.08, "to_add_for_a_free_energy_eV": {"for its H, against 0.05 bar of H₂": {"100 °C": 0.43}}, "relaxed_at_+1,_in_r²SCAN_at_the_lower_cutoff": {"over_the_form_given_at_+1_eV": 0.69, "film's_furthest_atom_from_its_first_place_Å": 1.72}}], "level_(+1/−1)_from_the_conduction_edge_eV": {"r²SCAN": 0.76, "HSE06": 0.59, "DD-PBE0": 0.18, "HISS": 0.42, "HSE06, relaxed": 0.56}, "that_level_with_each_form_at_−1_eV": {"searched as H⁻ on metal": {"r²SCAN": 0.87, "HSE06": 0.73, "DD-PBE0": 0.31, "HISS": 0.47, "HSE06, relaxed": 0.7}, "searched as a hydroxyl beside two trapped electrons": {"r²SCAN": 0.76, "HSE06": 0.59, "DD-PBE0": 0.18, "HISS": 0.42, "HSE06, relaxed": 0.56}}, "stable_charge_at_the_conduction_edge,_before_any_hop": {"r²SCAN": "+1", "HSE06": "+1", "DD-PBE0": "+1", "HISS": "+1", "HSE06, relaxed": "+1"}, "those_methods_agree_on_it": true, "notes": ["At charge +1, the film doesn't go back once the defect is undone, but in r²SCAN stays 0.06 eV over where it began.", "At charge 0, in relaxed HSE06, the electrons lie in the conduction band, so there is no value.", "At charge 0, the program warns of gap_may_close in relaxed HSE06.", "At charge 0, relaxing in HSE06 led to another structure, with a move of 1.8 Å, so that has no value.", "HSE06's relaxation of the perfect film moved an atom by 0.6 Å, so its formation energies may include a change of the film's own.", "In the second form at −1, in r²SCAN, the highest filled level lies over the conduction edge or within 0.3 eV of it, so in a larger cell the band may take its electrons.", "In the second form at −1, the film doesn't go back once the defect is undone, but in r²SCAN stays 0.97 eV over where it began."], "note_on_the_runs": "A run of rough relaxations has up to four, with the time of all and the steps of the longest.", "run_times": ["rough r²SCAN relaxations of a search, in our DFT code, 32 runs (168 to 169 atoms): 63 to 610 s each on 8 vCPUs (AMD EPYC).", "relaxations with a learned potential, and not DFT, 2 runs (169 atoms): 6 s each on one shared H100.", "r²SCAN relaxation and single point, in our DFT code, 8 runs (168 to 169 atoms): 206 to 505 s each on 8 vCPUs (AMD EPYC, Intel Xeon).", "single points in HSE06, DD-PBE0, HISS, with the search for lower states, in our DFT code, 4 runs (168 to 169 atoms): 41 to 134 s each on one H200.", "HSE06 relaxation and single point, in our DFT code, 4 runs (168 to 169 atoms): 24 to 63 s each on one H200.", "r²SCAN force constants by finite differences, in our DFT code, 3 runs (169 atoms): 284 to 1,886 s each on 8 vCPUs (AMD EPYC, Intel Xeon).", "the molecule H₂ in each method, in our DFT code (2 atoms): 53 s on one H200.", "rough r²SCAN relaxations of a search, in our DFT code, 25 runs (168 to 169 atoms): 246 to 2,553 s each on 4 vCPUs (AMD EPYC, Intel Xeon).", "single points in HSE06, DD-PBE0, HISS, with the search for lower states, in our DFT code (169 atoms): 52 s on one H100.", "HSE06 relaxation and single point, in our DFT code (169 atoms): 26 s on one H100.", "single points in r²SCAN, HSE06, DD-PBE0, HISS, with the search for lower states, in our DFT code (168 atoms): 135 s on one H200.", "single points in HSE06, with the search for lower states, in our DFT code (168 atoms): 38 s on one H200."]}